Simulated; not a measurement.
{"property": "adsorption energy", "adsorbate": "ZrCp(NMe2)3", "adsorbate_name": "(cyclopentadienyl)tris(dimethylamido)zirconium", "adsorbate_formula": "C11H23N3Zr", "surface": "bare Al(111)", "series": ["Adsorption of compounds of Zr on bare Al(111), changing the ligands", "Adsorption of ZrCp(NMe2)3 on the close-packed faces of bare metals, changing the metal"], "definition": "The energy of the slab with one adsorbate, less those of the relaxed clean slab and the free adsorbate, so that a negative one means binding. It has no zero-point, thermal or spin–orbit term.", "method": "Plane-wave PAW DFT, with a dipole correction and Gaussian smearing of 0.2 eV, extrapolated to none. r²SCAN+rVV10 relaxed the slabs at a cutoff of 570 eV with a shifted 2×2 mesh, and their energies are single points with a Γ-centred 3×3 mesh. rev-vdW-DF2 and vdW-DF2 each relaxed the lowest structure and its references again, with no search of its own (so a looser form may be lower in it) and with the slab scaled to its own lattice, at 510 eV (570 for vdW-DF2). The free adsorbate is in a box, at Γ with 0.01 eV of smearing, relaxed from a conformer that the learned potential OrbMol chose. The DFT code's cutoffs are the middle of a smooth edge, and its single points have its search for lower electronic states. The slab's runs have no spin.", "slab": "The slab was cut from the bulk crystal, with 4 atomic layers. The lowest 2 are held at the bulk's places. Its cell has 64 Al, and one adsorbate on one side, which is 0.91 per nm².", "search": "The learned potential PET-MAD with D3 and another learned potential proposed poses from 240 starts and 48 further moves. DFT took a few steps in 14 trials, and went on to relax 2. The search was for the whole molecule, and didn't look for its reactions, whose products may lie much lower. A further search with PET-MAD, from 80 more starts, let the molecule's ligands slip on its metal, and DFT's trials include its best whole poses. Starts were put in contact, so a barrier may lie between the gas and a structure here.", "known_errors": "Against 16 measured energies of NH₃ and small organic molecules on Cu, Ag, Au and Pt, r²SCAN+rVV10 failed our check. It missed them by 0.22 eV on average (31% of their mean), always binding too strongly, and changes between like cases by 0.22 eV (42%). The other methods' errors in the energies were 11% in rev-vdW-DF2, 34% in vdW-DF2 and 55% in RPBE (4 cases). None of those adsorbates had Zr. Against the RPA on its own structures, on Cu, Ru, Mo and TiN, r²SCAN+rVV10 bound molecules more strongly by 0.42 eV on average (44%, in 38 cases), and atoms and radicals by 0.45 eV (12%, in 17). rev-vdW-DF2 did so by 21% and 13%. In 70 random cases, two searches that were at least as thorough as this one differed by over 0.05 eV in five (by up to 1.2 eV, or about 50%), and in a sixth only one of them found a minimum with the molecule whole. So a lower structure is missed in a few per cent or more. In 25 cases, 1.3 to 2 times the area moved the energy by 0.02 eV on average (1%), and 0.19 at most. On ten metallic faces two more held layers moved CO's and O's energies by 0.06 eV on average (2%), and by 0.13 at most.", "doubts": ["Some of these results are doubtful; see the notes after them."], "adsorption_energy_eV": {"r²SCAN+rVV10": -1.18, "rev-vdW-DF2": -1.25, "vdW-DF2": -0.67}, "agreement": "The 3 functionals agree on the sign. They span 0.58 eV, or 49% of r²SCAN+rVV10's value.", "in_r²SCAN+rVV10": {"geometry": {"about": "A bond here is a distance within 0.4 Å of the sum of two covalent radii, or 0.3 Å with H.", "binding": "2 of its N are each bonded to 1 Al of the surface; its Zr is bonded to 1 Al of the surface.", "bonds_to_the_surface": {"adsorbate N (which had bonds to 2 C and 1 Zr) to surface Al": {"ang": [1.97, 1.98], "bond_index_ICOBI": [0.58, 0.56]}, "adsorbate Zr (which had bonds to 5 C and 3 N) to surface Al": {"ang": [3.13], "bond_index_ICOBI": [0.27]}}, "height_of_its_lowest_N_over_the_outermost_Al_ang": 2.49, "its_most_changed_bonds_free_and_adsorbed_ang": {"Zr–N": [[2.061, 2.538], [2.073, 2.483], [2.061, 2.087]], "Zr–C": [[2.585, 2.51], [2.567, 2.509], [2.561, 2.616], [2.536, 2.576]], "C–N": [[1.444, 1.476], [1.445, 1.474], [1.446, 1.474], [1.446, 1.473]]}, "largest_move_in_the_slab_but_for_H_ang": {"Al": 0.57}, "shortest_distance_to_its_periodic_images_ang": 3.38}, "parts_of_the_energy_eV": {"straining_the_slab": 0.66, "straining_the_adsorbate": 3.49, "between_its_periodic_images_without_the_slab": -0.05, "joining_the_two_in_those_shapes": -5.28}, "rVV10's_term_within_the_whole_eV": -0.9, "bader_charges_e": {"warning": "Some basins in these runs were ill defined or lay off the nuclei, so these charges are less sure than usual.", "net_on_the_adsorbate's_atoms": -0.67, "at_its_closest_bonds_before_and_after": {"adsorbate N (which had bonds to 2 C and 1 Zr)": [-1.24, -1.41], "adsorbate Zr (which had bonds to 5 C and 3 N)": [2.31, 2.07], "surface Al": [0.01, 0.82]}}, "dipole_of_the_free_adsorbate_debye": 0.41, "work_function_clean_and_covered_eV": [4.17, 2.88], "other_relaxed_structures": [{"binding": "1 of its N is bonded to 1 Al of the surface.", "closest_bonds": ["adsorbate N (which had bonds to 2 C and 1 Zr) to surface Al, 2.04 Å"], "energy_from_the_same_zero_eV": -1.02}], "structure": {"about": "In Å, from the slab's nearest atom, with z along the outward normal.", "cell_ang": [[11.281, 0.0, 0.0], [-5.641, 9.77, 0.0], [0.0, 0.0, 31.0]], "adsorbate": ["Zr 2.26 -0.91 2.48", "C 3.08 -0.03 4.76", "C 2.05 0.82 4.29", "C 2.54 1.49 3.15", "C 3.86 1.06 2.91", "C 4.19 0.12 3.92", "H 3.03 -0.68 5.62", "H 1.07 0.94 4.73", "H 2.03 2.23 2.55", "H 4.52 1.39 2.12", "H 5.14 -0.36 4.05", "C 0.81 -3.56 3.18", "N 1.32 -2.30 3.72", "C 0.95 -2.27 5.12", "H 1.28 -4.42 3.67", "H -0.28 -3.65 3.35", "H 0.98 -3.64 2.11", "H 1.54 -2.98 5.71", "H -0.11 -2.55 5.25", "H 1.07 -1.28 5.56", "C 3.86 -3.79 2.54", "N 4.14 -2.45 1.99", "C 5.50 -2.14 2.46", "H 2.96 -4.22 2.11", "H 4.69 -4.48 2.32", "H 3.74 -3.75 3.63", "H 6.22 -2.86 2.04", "H 5.81 -1.14 2.15", "H 5.57 -2.22 3.55", "C -1.05 -1.01 2.48", "N -0.07 -0.04 1.97", "C -0.52 1.26 2.50", "H -0.87 -2.00 2.07", "H -2.07 -0.71 2.19", "H -1.01 -1.07 3.57", "H -1.55 1.47 2.16", "H -0.55 1.25 3.59", "H 0.10 2.08 2.16"], "nearest_atoms_of_the_slab": ["Al 0.00 0.00 0.00", "Al 4.10 -2.40 0.01", "Al -1.48 -2.42 -0.66", "Al 2.76 -4.87 -0.65", "Al 6.96 -2.42 -0.67", "Al 1.35 -2.42 -0.46", "Al 4.18 2.48 -0.62", "Al -1.45 2.45 -0.66", "Al 5.59 0.01 -0.63", "Al -2.85 0.01 -0.64", "Al 1.34 2.47 -0.61", "Al 5.56 -4.84 -0.64", "Al 2.79 0.05 -0.45", "Al -0.06 -4.87 -0.58", "Al 7.00 2.45 -0.58"]}}, "as_the_other_functionals_relaxed_it": {"rev-vdW-DF2": {"lattice_longer_by_percent": 1.3, "bond_from_its_N_to_Al_ang": 1.98}, "vdW-DF2": {"lattice_longer_by_percent": 2.6, "binding": "2 of its N are each bonded to 1 Al of the surface; its Zr is bonded to 1 Al of the surface. Within the slab 19 Al–Al bonds opened.", "bond_from_its_N_to_Al_ang": 1.95}}, "orbital_levels_from_the_vacuum_eV": {"about": "An empty level within 1.2 eV of the vacuum is left out.", "r²SCAN+rVV10": {"free_adsorbate": {"highest_filled": -4.51}}}, "notes_on_the_results": {"doubts": ["In vdW-DF2 the adsorbate moved the slab otherwise than in r²SCAN+rVV10, by up to 1.6 Å.", "It counts as whole, but has 2 Zr–N bonds stretched by over 18%, and so has gone part of the way to a reaction."]}, "runs_below": "They are those on the slab with its adsorbate, and any that ran out of memory. The references' had like inputs, and are left out with their warnings. The first steps were stopped after six on purpose, which the DFT code can call a failure.", "run_times": ["run in the DFT code that needed more memory: 65 s on 8 vCPUs (AMD EPYC).", "relaxations with a learned potential, and not DFT (102 atoms): 20 s on one shared H100.", "search for poses with the learned potential PET-MAD-S 1.6.0 and D3, 2 runs (102 atoms): 1,064 to 1,468 s each on 16 vCPUs (AMD EPYC, Intel Xeon).", "r²SCAN+rVV10 first steps from several poses in the DFT code, 4 runs (102 atoms): 206 to 1,185 s each on 8 vCPUs (AMD EPYC, Intel Xeon).", "r²SCAN+rVV10 relaxation, 2 runs (102 atoms): 319 to 406 s each on 8 vCPUs (Intel Xeon).", "r²SCAN+rVV10 single point, 2 runs (102 atoms): 139 to 474 s each on 8 vCPUs (AMD EPYC).", "rev-vdW-DF2 relaxation (102 atoms): 179 s on 8 vCPUs (AMD EPYC).", "rev-vdW-DF2 single point (102 atoms): 47 s on 8 vCPUs (AMD EPYC).", "vdW-DF2 relaxation (102 atoms): 893 s on 8 vCPUs (Intel Xeon).", "vdW-DF2 single point (102 atoms): 61 s on 8 vCPUs (AMD EPYC)."]}